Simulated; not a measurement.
{"compound": "C4H11ClGe", "formula": "C4H11ClGe", "g_per_mol": 167.2, "smiles": "[CH3][Ge]([CH3])([CH3])[CH2]Cl", "crystal": "This packing is hypothetical. The start is the measured structure of C4H11ClSi (at 160 K, Fraser and Parsons, 2004, doi:10.1107/S1600536804005276; COD 2203530), with its Si replaced by Ge. A real crystal of the compound, if there is one, may pack or join in another way, which would probably make it less volatile. As it's used here, it's in Pna2_1 and is made of molecules, with 4 C4H11ClGe in a primitive cell.", "method": "Plane-wave PAW DFT in VASP 6.6.1, at 520 eV, without spin–orbit coupling. rev-vdW-DF2 relaxed the crystal, with its cell and in its starting symmetry unless a mode at Γ proved clearly unstable, and the free molecule. r²SCAN-D4, r²SCAN+rVV10 and, in all but the dearest crystals, PBE0-D4 are single points on those structures. The compound is taken to stay this crystal and to evaporate whole: melting, other crystal forms, the loss of a ligand and decomposition weren't calculated, so a value doesn't show that it can be sublimed. Each molecule is in a cube that keeps it over 9 Å from its images, with a dipole correction. The crystal's k-mesh is 3×2×2 for its energies, in a primitive cell of 6.3×8.4×13.8 Å. PBE0's exact exchange is cut off at 7 Å in both phases. No larger or smaller molecule was tried in the vapour. Every method shares rev-vdW-DF2's harmonic vibrations. The crystal has no thermal expansion or disorder, which overstates the entropy of sublimation and the pressure. The gas is ideal, with one conformer and any mirror image. Above its melting point the real pressure is the liquid's, which is lower. The vibrations come from finite differences, of 0.015 Å in the gas and 0.015 Å in the crystal, in a cell of 136 atoms at one k-point, with Phonopy and no dipole–dipole correction. Imaginary modes count as real, and none as under 8 cm⁻¹. By our own approximation, each group that can turn has a weak further spring, so that its entropy tends to a free rotor's and doesn't grow without limit.", "known_errors": ["In a check against measurements, rev-vdW-DF2 met our marks for enthalpies and temperatures, but missed our mark for changes between like compounds. They're mostly halides, carbonyls, cyclopentadienyls and β-diketonates, with no amide or alkoxide. Some vibrations, single points and gases' shapes were redone after its first scores.", "On 69 measured crystals the enthalpy's mean error was 13% in rev-vdW-DF2, 13% in r²SCAN-D4, 19% in r²SCAN+rVV10 and 11% in PBE0-D4, with biases of +8%, +3%, +17% and +3%. Part of that is the measurements', as two of one compound differ by 13% on average, in the 39 that have several. In rev-vdW-DF2 the change between 92 like pairs was off by 14 kJ/mol (81% of its mean size), with the right sign in 40 of the 53 changes of 10 kJ/mol or more.", "On 29, the kelvins at which a measured pressure is reached were off by 8%, 12%, 8% and 12%, in that order of methods, and the pressures by a mean 1.0, 1.6, 1.0 and 1.7 powers of ten. For the 16 metal-organics, hypothetical packings included, log10 of the calculated pressure over the measured one averaged +1.2, +1.9, +0.1 and +2.4, and 9 M(acac)3's entropies of sublimation were 12 to 20% too high, which r²SCAN+rVV10's high enthalpies offset.", "Hypothetical packings were off by 24% in 25 enthalpies and 15% in 6 temperatures, in rev-vdW-DF2. The worst temperature, ZrBr4's, was off by -44%.", "A second DFT program, our DFT code, repeated 44 early crystals' static energies on the same structures. It differed by a mean 1.5% in r²SCAN+rVV10, but was always lower in rev-vdW-DF2: by 4 to 7% for compounds with carbon, and by up to 18% for halides.", "In small crystals, 680 eV (six tested) or finer grids (five) moved the static energies by 0.6% at most. Another 3 Å on the least vacuum and the mesh's least repeat (eleven) moved them by up to 0.3%, or 2% in SbI3. A larger cell for the vibrations moved six crystals' entropies by up to 1.6%, and their lowest optical modes by up to 7%, but in 39 whose first cell had forces of over 0.04 eV/Å it moved the entropy by up to 6%, and in 17 of those a low mode by 10 to 58%. ", "For a random 30 early molecules of over 35 atoms, a longer search of the gas's shapes, from another seed, gained at most 0.6 kJ/mol (0.3% of the static energy). "], "spin": {"net_unpaired_electrons": "0", "about": "No other spin of the crystal's own molecule was calculated."}, "sublimation": [{"change": "C4H11ClGe, crystal → C4H11ClGe, gas", "static_energy_kJ_per_mol": {"rev-vdW-DF2": 60.3, "r²SCAN-D4": 54.7, "r²SCAN+rVV10": 60.1, "PBE0-D4": 56.8, "range": "5.6 kJ/mol, 10% of their mean size"}, "enthalpy_at_298_K_kJ_per_mol": {"rev-vdW-DF2": 55.1, "r²SCAN-D4": 49.5, "r²SCAN+rVV10": 55.0, "PBE0-D4": 51.7, "range": "5.6 kJ/mol, 11% of their mean size"}, "entropy_at_298_K_and_1_bar_J_per_mol_K": 183, "zero_point_change_kJ_per_mol": -2.8}], "vapour_pressure_over_the_crystal": {"°C": [-100, -50, 0, 25], "log10_Pa": {"r²SCAN-D4": [-0.5, 2.9, 5.1, 5.9], "PBE0-D4": [-1.2, 2.4, 4.7, 5.5]}, "K_at_which_it_is_133_Pa_(1_Torr)": {"rev-vdW-DF2": 232, "r²SCAN-D4": 209, "r²SCAN+rVV10": 232, "PBE0-D4": 218, "range": "23 K, 10% of their mean size"}}, "parts_of_the_first_static_energy_kJ_per_mol": {"parting_the_rigid_molecules_in_rev-vdW-DF2": 61.5, "their_relaxing_in_the_gas_in_rev-vdW-DF2": -1.3, "the_D4_term_of_r²SCAN-D4": 32.1, "the_D4_term_of_PBE0-D4": 56.0}, "in_rev-vdW-DF2": {"mean_bonds_Å": {"relaxed_crystal": {"Ge–C": 1.966}, "gas": {"Ge–C": 1.966}}, "crystal": {"density_g_per_cm3": 1.517, "short_contacts_between_molecules_Å": {"Cl···H": 2.74, "H···H": 2.3, "C···H": 2.92}, "lowest_optical_modes_at_Γ_cm-1": "24 26 35 36 38 40 41 42 45 47 50 52", "space_group": "Pna2_1", "hall_symbol": "P 2c -2n", "cell_Å_and_degrees": [13.803, 6.313, 8.404, 90.0, 90.0, 90.0], "fractional_sites": "Ge 0.1481 0.1531 0.0109; Cl 0.0940 0.2748 0.6593; C 0.1014 0.2245 0.2250; C 0.1492 0.8471 0.9715; C 0.2774 0.2697 0.9723; C 0.0535 0.2862 0.8641; H 0.1463 0.1478 0.3163; H 0.1045 0.3972 0.2424; H 0.0258 0.1718 0.2396; H 0.1654 0.8151 0.8454; H 0.0783 0.7785 0.0020; H 0.2056 0.7726 0.0453; H 0.2814 0.4363 0.0097; H 0.2951 0.2586 0.8448; H 0.3311 0.1775 0.0401; H 0.0426 0.4543 0.8925; H 0.9833 0.2043 0.8689"}, "gas": {"C4H11ClGe": {"search": "The learned potential OrbMol-v2 relaxed 16 shaken starts, with any groups turned, and no other isomer tried. DFT relaxed the shape that it has in the crystal's start, and the potential's lowest. They ended within 0.3 kJ/mol.", "dipole_D": 2.11, "symmetry_within_0.3_Å": {"symmetry_number": 1}, "lowest_modes_cm-1": "53 99 101 113 114 161 162 169 171 221 533 561", "structure_Å": "Ge 0.111 0.446 -0.472; Cl -0.377 -1.672 1.768; C 1.187 -0.842 -1.481; C -0.903 1.614 -1.683; C 1.231 1.499 0.741; C -1.206 -0.561 0.615; H 1.958 -0.318 -2.064; H 1.679 -1.542 -0.792; H 0.553 -1.414 -2.173; H -1.552 1.021 -2.342; H -0.211 2.196 -2.309; H -1.527 2.316 -1.112; H 1.724 0.837 1.467; H 0.622 2.232 1.289; H 2.002 2.039 0.174; H -1.857 -1.181 -0.017; H -1.832 0.114 1.213"}}}, "run_times": ["r²SCAN single point on a molecule, to choose its spin, in VASP (17 atoms): 48 s on 16 vCPUs (AMD EPYC).", "rev-vdW-DF2 relaxation of a crystal and its cell in VASP (68 atoms): 440 s on 16 vCPUs (AMD EPYC).", "rev-vdW-DF2 force constants of a crystal by finite differences in VASP (136 atoms): 4,957 s on 16 vCPUs (AMD EPYC).", "phonons and free energies from the force constants, in Phonopy (68 atoms): 4 s on 4 vCPUs (AMD EPYC).", "single points on a crystal, up to r²SCAN+rVV10, in VASP (68 atoms): 184 s on 16 vCPUs (AMD EPYC).", "single points on a crystal, up to PBE0, in VASP (68 atoms): 1,015 s on 16 vCPUs (AMD EPYC).", "rev-vdW-DF2 single point on a molecule in its crystal's shape, in VASP (17 atoms): 88 s on 16 vCPUs (AMD EPYC).", "a search of a molecule's shapes, with the learned potential OrbMol-v2 (17 atoms): 17 s on 8 vCPUs (AMD EPYC).", "rev-vdW-DF2 relaxation of a molecule in VASP, 2 runs (17 atoms): 167 to 170 s each on 16 vCPUs (AMD EPYC, Intel Xeon).", "rev-vdW-DF2 force constants of a molecule by finite differences in VASP (17 atoms): 1,964 s on 16 vCPUs (AMD EPYC).", "single points on a molecule, up to r²SCAN+rVV10, in VASP (17 atoms): 218 s on 16 vCPUs (AMD EPYC).", "single points on a molecule, up to PBE0, in VASP (17 atoms): 75 s on 16 vCPUs (AMD EPYC)."]}